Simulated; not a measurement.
{"material": "Sr on CdZnTe₂(001)", "family": "semiconductors under one contact", "design": {"semiconductor": "CdZnTe2", "face": "(001)", "contact": "Sr"}, "name": "Sr on CdZnTe₂(001)", "semiconductor": "CdZnTe2", "semiconductor_face": "(001)", "contact": "Sr", "contact_structure": "fcc", "contact_space_group": "Fm-3m", "spin": "none, so any magnetic order is left out", "terminating_element": null, "segregated_element": null, "method": "Periodic cells of alternating semiconductor and contact, each with two interfaces and its own orientation of the contact, which takes the strain. The learned potential PET-MAD chose each cell's endings and arrangement. Our DFT code then relaxed all but the semiconductor's middle in r²SCAN (PAW, 480 eV). A barrier joins r²SCAN's Fermi level to the bulk's HSE06 band edges through the electrostatic potential in that middle, with spin–orbit coupling in the valence edge. It and the interface energy are means of the cell's two interfaces. The interface energy is against the bulk semiconductor and the strained contact, whose strain energy is the learned potential's, at the chemical potentials given, which are in the middle of any range that is left free, and against the pure element for any added atoms. That with no reservoir has each cell at the potentials that favour it least, of those that the two crystals allow with the difference between the two mixed elements held as given. A relaxation has settled once its forces are under 0.12 eV/Å and the next step promises under 0.03 eV, or once they are under 0.35 eV/Å and two steps have gained under 0.03 eV.", "check_against_measurements": {"summary": "The calculated electron barriers were compared with 84 published values, for cleanly laid metals and a few silicides on 16 semiconductors, and their difference between two semiconductors under one contact was 0.42 eV off (root mean square), or 0.38 eV without two partly finished cases. Diamond, SiC, GaN and ZnO were then set aside, as their barriers had been 0.6 to 1.2 eV off in separate checks of changing the contact, and on the other eleven it was 0.30 eV off, against 0.58 eV for predicting none, with barriers that were 0.16 eV too low on average, and nearly 0.4 eV on ZnS, ZnTe and CdTe. The difference between two contacts on one III–V crystal was worse than predicting none, and so was that between two nitrides or other such compounds on Si or Ge. On Ge, counting a later comparison, six of the seven contacts that were calculated under 0.35 eV measure 0.49 to 0.60. The ordered alloys, InAs, GaSb, AlSb, AlP, BP, BAs, BeTe, CdSe, the polar faces of CdS, compound contacts on any of these but Si and Ge, hole barriers, interface energies and the effect of changing the face are unchecked.", "properties": {"electron barrier": {"bar": "missed, with an error in a change of 0.42 eV, against a bar of 0.40 and 1.50 for predicting no change, once two partly finished cases are counted", "least_change_taken_as_resolved": "0.45 eV"}}, "failed": {"a barrier's change between two contacts on one III–V crystal": "an error in a change of 0.22 eV, against a bar of 0.40 and 0.17 for predicting no change", "a barrier's change between two nitrides or other such compounds on Si or Ge": "an error in a change of 0.36 eV, against a bar of 0.40 and 0.26 for predicting no change"}}, "notes": ["every interface is clean and at 0 K; the search lets the outer 3 to 4 Å of each crystal mix, which for a reactive metal can take up most or all of the contact, as that may be only 11 Å thick", "the search is short and can miss the lowest arrangement, and the barriers have no image lowering or band bending", "the k-mesh is shifted to leave out the zone's centre, so states at a band's very edge aren't sampled; a negative barrier means that the Fermi level lies in the band, and its size is rough", "VASP supplied the band edges' small steps from the k-mesh to the true extrema, and the spin–orbit shift", "the two mixed elements' chemical potentials differ as the energies of formation of CdTe and ZnTe do, or as nearly as the contact allows", "CdZnTe₂ is an ordered crystal, which stands for the alloy with equal parts", "a parent compound's calculated gap is 0.2 to 0.4 eV too narrow, so this crystal's is probably narrower than the real alloy's"], "caution": "Some of these results are doubtful; see the notes after them.", "electron_barrier_eV": -0.2, "hole_barrier_eV": 1.68, "hse06_band_gap_eV": 1.48, "interface_energy_J_per_m2": -3.6, "interface_energy_with_no_reservoir_J_per_m2": -3.32, "values_are": "means over the cells", "cells_without_a_result": 0, "barrier_standard_error_eV": 0.32, "barrier_standard_error_is": "from the difference between a cell's two interfaces", "chemical_potentials_against_the_elements_eV": {"Cd": -0.56, "Zn": -0.56, "Te": -0.56, "Sr": 0.0}, "cells": [{"contact_face": "(110)", "contact_strains_percent": [3.6, -2.4], "area_angstrom2": 79.8, "formula": "Cd16Sr22Te37Zn16", "electron_barrier_eV": -0.2, "hole_barrier_eV": 1.68, "interface_energy_J_per_m2": -3.6, "rough_electron_barriers_at_the_semiconductors_upper_and_lower_faces_from_the_field_in_its_middle_eV": [0.12, -0.53], "depth_of_the_deepest_atom_whose_bonding_differs_from_the_bulks_angstrom": 4.8, "k_mesh": [4, 2, 1], "largest_force_eV_per_angstrom": 0.065, "relaxation_settled": true, "thickest_mixed_layer_angstrom": 9.4, "contact_atoms": 22, "contact_atoms_over_3.6_angstrom_from_the_semiconductors": 0, "structure_from_the_learned_potential": {"lattice_angstrom": [[4.468, 4.468, 0.0], [-8.936, 8.936, 0.0], [4.244, 1.323, 38.782]], "species": ["Te", "Sr", "Te", "Cd", "Te", "Sr", "Cd", "Cd", "Te", "Te", "Sr", "Cd", "Sr", "Sr", "Sr", "Te", "Te", "Te", "Te", "Zn", "Zn", "Zn", "Zn", "Te", "Te", "Te", "Te", "Cd", "Cd", "Cd", "Cd", "Te", "Te", "Te", "Te", "Zn", "Zn", "Zn", "Zn", "Te", "Te", "Te", "Te", "Cd", "Cd", "Cd", "Cd", "Te", "Te", "Te", "Te", "Zn", "Zn", "Zn", "Zn", "Te", "Te", "Te", "Te", "Cd", "Cd", "Cd", "Cd", "Te", "Te", "Te", "Te", "Sr", "Sr", "Sr", "Sr", "Zn", "Zn", "Te", "Zn", "Zn", "Sr", "Sr", "Sr", "Sr", "Sr", "Te", "Te", "Sr", "Sr", "Sr", "Sr", "Te", "Sr", "Sr", "Sr"], "cartesian_positions_angstrom": [[-7.99, 10.112, -18.757], [-5.063, 11.746, -18.055], [0.642, 7.438, -16.904], [-2.967, 9.954, -15.547], [2.022, 3.942, -15.698], [0.435, 6.508, -13.632], [-3.646, 8.27, -13.414], [-1.091, 10.434, -13.435], [-1.665, 4.156, -13.368], [-7.558, 9.346, -13.45], [-5.247, 11.535, -13.16], [2.563, 5.214, -11.311], [-2.246, 8.944, -10.36], [-2.177, 4.46, -10.242], [-6.695, 8.857, -10.39], [-4.544, 11.183, -9.506], [0.039, 6.728, -9.439], [-4.456, 6.686, -9.34], [0.091, 2.243, -9.402], [-0.007, 8.914, -7.733], [-4.47, 9.001, -7.757], [-0.075, 0.077, -7.838], [0.089, 4.412, -7.813], [-2.234, 8.936, -6.376], [-6.702, 8.936, -6.376], [2.234, 4.468, -6.376], [-2.234, 4.468, -6.376], [-2.234, 6.702, -4.653], [-6.702, 6.702, -4.653], [2.234, 2.234, -4.653], [2.234, 6.702, -4.653], [0.0, 6.702, -2.929], [-4.468, 6.702, -2.929], [-4.468, 11.169, -2.929], [0.0, 2.234, -2.929], [0.0, 8.936, -1.464], [-4.468, 8.936, -1.464], [0.0, 0.0, -1.464], [0.0, 4.468, -1.464], [-2.234, 8.936, 0.0], [-6.702, 8.936, 0.0], [2.234, 4.468, 0.0], [-2.234, 4.468, 0.0], [-2.234, 6.702, 1.724], [-6.702, 6.702, 1.724], [2.234, 2.234, 1.724], [2.234, 6.702, 1.724], [0.0, 6.702, 3.447], [-4.468, 6.702, 3.447], [-4.468, 11.169, 3.447], [0.0, 2.234, 3.447], [0.0, 8.936, 4.912], [-4.468, 8.936, 4.912], [0.0, 0.0, 4.912], [0.0, 4.468, 4.912], [-2.234, 8.936, 6.376], [-6.702, 8.936, 6.376], [2.234, 4.468, 6.376], [-2.234, 4.468, 6.376], [-1.86, 6.746, 8.093], [-7.768, 6.692, 7.938], [2.952, 2.24, 7.831], [2.825, 6.708, 7.893], [0.657, 6.568, 9.785], [-3.168, 11.065, 11.008], [0.673, 2.093, 9.959], [-3.45, 6.71, 10.644], [-1.448, 4.304, 11.011], [-0.964, 8.653, 11.689], [-5.625, 9.019, 10.37], [3.045, 4.234, 10.557], [-0.789, 5.498, 14.094], [1.875, 8.156, 13.978], [-5.907, 9.311, 13.887], [-0.363, 7.795, 14.957], [1.536, 5.795, 13.11], [-3.644, 6.91, 14.353], [0.436, 2.441, 13.647], [-1.658, 9.748, 17.74], [5.237, 2.649, 14.104], [1.864, 5.23, 16.16], [-3.736, 7.394, 17.81], [0.252, 2.408, 17.092], [-5.634, 9.903, 17.13], [0.299, 1.518, 20.191], [-2.305, 4.496, 16.998], [-1.651, 6.278, 20.407], [0.513, 8.526, 19.994], [3.725, 3.33, 23.19], [1.329, 7.256, 22.957], [-1.679, 9.758, 22.621]]}, "structure_relaxed_in_r2scan": {"lattice_angstrom": [[4.468, 4.468, 0.0], [-8.936, 8.936, 0.0], [3.916, 1.098, 39.018]], "species": ["Te", "Sr", "Te", "Cd", "Te", "Sr", "Cd", "Cd", "Te", "Te", "Sr", "Cd", "Sr", "Sr", "Sr", "Te", "Te", "Te", "Te", "Zn", "Zn", "Zn", "Zn", "Te", "Te", "Te", "Te", "Cd", "Cd", "Cd", "Cd", "Te", "Te", "Te", "Te", "Zn", "Zn", "Zn", "Zn", "Te", "Te", "Te", "Te", "Cd", "Cd", "Cd", "Cd", "Te", "Te", "Te", "Te", "Zn", "Zn", "Zn", "Zn", "Te", "Te", "Te", "Te", "Cd", "Cd", "Cd", "Cd", "Te", "Te", "Te", "Te", "Sr", "Sr", "Sr", "Sr", "Zn", "Zn", "Te", "Zn", "Zn", "Sr", "Sr", "Sr", "Sr", "Sr", "Te", "Te", "Sr", "Sr", "Sr", "Sr", "Te", "Sr", "Sr", "Sr"], "cartesian_positions_angstrom": [[-7.968, 10.027, -18.862], [-4.922, 11.471, -18.193], [1.02, 7.496, -17.328], [-3.086, 9.776, -15.93], [2.015, 3.963, -16.006], [0.269, 6.678, -14.074], [-3.708, 8.346, -13.403], [-1.4, 10.158, -13.538], [-1.822, 4.312, -13.701], [-7.861, 9.718, -13.347], [-5.256, 11.614, -13.406], [2.238, 5.096, -11.396], [-2.228, 8.93, -10.396], [-2.186, 4.448, -10.519], [-6.599, 8.802, -10.586], [-4.531, 11.213, -9.508], [0.038, 6.702, -9.382], [-4.425, 6.659, -9.271], [0.056, 2.225, -9.451], [0.003, 8.88, -7.742], [-4.472, 9.004, -7.787], [-0.088, 0.077, -7.902], [0.083, 4.357, -7.862], [-2.234, 8.936, -6.376], [-6.702, 8.936, -6.376], [2.234, 4.468, -6.376], [-2.234, 4.468, -6.376], [-2.234, 6.702, -4.653], [-6.702, 6.702, -4.653], [2.234, 2.234, -4.653], [2.234, 6.702, -4.653], [0.0, 6.702, -2.929], [-4.468, 6.702, -2.929], [-4.468, 11.169, -2.929], [0.0, 2.234, -2.929], [0.0, 8.936, -1.464], [-4.468, 8.936, -1.464], [0.0, 0.0, -1.464], [0.0, 4.468, -1.464], [-2.234, 8.936, 0.0], [-6.702, 8.936, 0.0], [2.234, 4.468, 0.0], [-2.234, 4.468, 0.0], [-2.234, 6.702, 1.724], [-6.702, 6.702, 1.724], [2.234, 2.234, 1.724], [2.234, 6.702, 1.724], [0.0, 6.702, 3.447], [-4.468, 6.702, 3.447], [-4.468, 11.169, 3.447], [0.0, 2.234, 3.447], [0.0, 8.936, 4.912], [-4.468, 8.936, 4.912], [0.0, 0.0, 4.912], [0.0, 4.468, 4.912], [-2.234, 8.936, 6.376], [-6.702, 8.936, 6.376], [2.234, 4.468, 6.376], [-2.234, 4.468, 6.376], [-1.75, 6.734, 8.105], [-7.762, 6.695, 7.988], [2.926, 2.241, 7.882], [2.954, 6.713, 7.936], [0.739, 6.64, 9.847], [-3.052, 11.178, 10.996], [0.848, 2.184, 10.107], [-3.382, 6.777, 10.585], [-1.342, 4.39, 11.051], [-0.877, 8.716, 11.701], [-5.497, 9.13, 10.565], [3.147, 4.38, 10.67], [-0.643, 5.55, 13.997], [2.08, 8.33, 14.008], [-5.749, 9.412, 13.932], [-0.156, 7.795, 14.8], [1.61, 6.093, 13.077], [-3.513, 6.943, 14.29], [0.565, 2.534, 13.76], [-1.318, 9.179, 17.459], [5.409, 2.724, 14.166], [2.024, 5.563, 16.14], [-3.84, 7.23, 17.904], [0.568, 2.53, 17.242], [-5.455, 10.094, 17.209], [-0.455, 1.388, 20.166], [-1.755, 4.792, 16.843], [-2.051, 5.752, 20.431], [1.024, 7.341, 19.175], [3.357, 3.179, 23.171], [0.586, 7.161, 22.901], [-2.326, 9.544, 23.127]]}}], "notes_on_the_results": {"notes": ["in cell 1 the two interfaces together are rich in the semiconductor's anions, as the search could choose among a face's endings and add atoms; a real contact with fewer to draw on could have another barrier", "in cell 1 none of the contact's atoms is clear of the semiconductor's, so the Fermi level is the reacted layer's, which needn't be a metal", "at electron barriers under 0.16 eV the Fermi level is inside r²SCAN's own conduction band, whose electrons may hold the barrier up", "in its cell the two crystals have mixed, so the interface isn't abrupt: the barrier there is that of the mixed layer found, and not of the contact's own crystal and face, and the interface energy includes the heat of that reaction, as far as this thin cell and short search let it go", "the search could add or remove atoms at the chemical potentials given, as if from a reservoir, and the interface energy includes what that gained; had the two crystals been their only source, with pure elements left over or the alloy's proportions shifted, the same cells would give −3.32 J/m², or less if those elements reacted in turn", "in cell 1 the thin contact has sheared, changed its structure or lost its order, as most atoms in its middle have left its crystal's sites, and the interface energy includes what that gained", "along (001) this ordered alloy is a stack of pure planes, and the search tried only three of each face's four endings, so which parent compound's layer meets the contact, and a surplus of up to a plane, may come from that limit or from only a slight preference"]}, "run_times": ["structure search with the learned potential PET-MAD, 2 runs (47 to 91 atoms): 374 to 433 s each on 16 vCPUs (AMD EPYC).", "r²SCAN relaxation in our DFT code (91 atoms): 323 s on 16 vCPUs (Intel Xeon).", "r²SCAN single point in our DFT code (91 atoms): 588 s on 16 vCPUs (AMD EPYC)."]}